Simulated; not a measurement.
{"formula": "CsTlPb", "space_group": "Cm", "property": "plasma frequency and Fermi velocity", "method": {"name": "r²SCAN", "program": "The DFT code and BoltzTraP2 26.3.1", "known_error": "In our tests on 28 metals, its plasma frequencies missed the measured ones by 13% in the median and were mostly too high, most of all in the magnets Fe and FeSn, at 1.7 and 2.6 times the measured."}, "notes": ["BoltzTraP2 interpolated the bands from 614 irreducible k-points. The sums over the Fermi surface are at 300 K, without spin–orbit coupling. The plasma frequency is Drude's, unscreened. All electrons are taken to have one mean free path λ, which isn't calculated. Correlations that make electrons heavier are left out."], "caution": "Some of these results are doubtful; see the notes after them.", "values": {"plasma_frequency_eV": 2.9, "rms_fermi_velocity_1e5_m_per_s": 6.16, "resistivity_times_mean_free_path_1e-16_ohm_m2": 37.4, "lowest_plasma_frequency_eV": 0.5, "highest_plasma_frequency_eV": 4.92, "resistivity_times_mean_free_path_along_best_axis_1e-16_ohm_m2": 13.1, "resistivity_times_mean_free_path_along_worst_axis_1e-16_ohm_m2": 870}, "structure": {"cell": {"a": 16.457, "b": 4.541, "c": 8.268, "beta": 119.56}, "sites": [["Cs", "2a", 0, 0, 0], ["Cs", "2a", 0.3255, 0, 0.3249], ["Tl", "2a", 0.0468, 0, 0.5471], ["Tl", "2a", 0.6624, 0, 0.4569], ["Pb", "2a", 0.2725, 0, 0.7727], ["Pb", "2a", 0.6667, 0, 0.8589]], "relaxed_in": "r²SCAN", "starting_structure": "a calculated one from the Open Quantum Materials Database"}, "ground_state": {"method": "r²SCAN", "program": "dft", "energy_above_hull_meV_per_atom": 10, "magnetic_order": "none"}, "notes_on_the_results": {"notes": ["The plasma frequency is 4.92 eV along b, 0.91 at 9° from c and 0.50 at 9° from the normal to the bc plane, with a root mean square of 2.90. On their own k-mesh, these sums have 0.38 states per eV and atom at the Fermi level.", "The resistivity times λ is 13.1 × 10⁻¹⁶ Ω m² along b, 338 at 10° from c and 870 at 10° from the normal to the bc plane, with a harmonic mean of 37.4.", "Its free electrons move almost only along one direction. Such a metal often opens a gap by a Peierls distortion, which needs a larger cell or less symmetry than the relaxation allows."]}, "run_times": {"this_property": ["r²SCAN single point with band energies, 5 runs (6 atoms, 200 k-points): from 10 s (bands at 320 k-points) to 47 s (bands at 221 k-points) on 16 vCPUs, summing to 1.8 min.", "BoltzTraP2, band interpolation and Boltzmann transport, 3 runs (6 atoms, 2 bands): from 2 s (85 irreducible k-points) to 3 s (614 irreducible k-points) on 4 vCPUs (AMD EPYC), summing to 7 s.", "Together these used 29 vCPU-minutes."]}}